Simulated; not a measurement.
{"formula": "CsBaMnS4", "space_group": "P2_1/m", "property": "refractive index and optical absorption", "method": {"name": "r²SCAN+rVV10 by independent particles, moved to HSE06's gap, without excitons, local fields, phonons or spin–orbit coupling", "program": "dft", "known_error": "We have no test on magnets, and in our tests on 54 other crystals with direct gaps over 1.2 eV, it missed the refractive index measured below the gap by 3% on average."}, "notes": ["In a magnet one shift for all transitions is crude, and those within an ion's own shell, which colour many such crystals, are missing.", "The onsets share the error of HSE06's gap. In our tests on 44 magnetic insulators of 3d metals, HSE06 missed the measured gap, mostly an edge of absorption, by 0.7 eV on average, and was usually too wide.", "Coordinates of k are in the reciprocal axes of the conventional cell.", "The remaining notes are on the crystal's structure and ground state.", "Without a U, the gap in r²SCAN+rVV10 of a compound with moments on an open d shell can be several times too narrow.", "r²SCAN+rVV10 can choose the wrong magnetic order, or give one to a crystal that really has none."], "caution": "Some of these results are doubtful; see the notes after them.", "values": {"refractive_index_at_long_wavelengths": 2.52, "electronic_permittivity": 6.36, "refractive_index_at_589_nm": 2.36, "refractive_index_at_589_nm_by_polarisation": {"at 35° from a": 2.29, "along b": 2.39, "at 55° from c": 2.41}, "birefringence_at_long_wavelengths": 0.26, "birefringence_at_589_nm": 0.117, "abbe_number": null, "onset_of_direct_absorption_at_1_per_μm_eV": 1.38, "onset_above_band_gap_eV": 0.08, "onset_of_direct_absorption_at_10_per_μm_eV": 1.66, "direct_absorption_at_589_nm_per_μm": 9.3, "efficiency_of_an_ideal_solar_cell_0.5_μm_thick_by_direct_absorption_percent": 31.5}, "structure": {"cell": {"a": 6.478, "b": 6.774, "c": 9.806, "beta": 110.52}, "sites": [["Cs", "2e", 0.1522, 0.25, 0.4051], ["Ba", "2e", 0.2803, 0.25, 0.9749], ["Mn", "2e", 0.6582, 0.25, 0.7886], ["S", "2e", 0.8184, 0.25, 0.02], ["S", "2e", 0.881, 0.25, 0.6789], ["S", "4f", 0.4544, 0.0016, 0.739]], "relaxed_in": "r²SCAN+rVV10", "starting_structure": "a calculated one from the Alexandria database"}, "ground_state": {"method": "r²SCAN+rVV10", "program": "dft", "energy_above_hull_meV_per_atom": 61, "magnetic_order": "ferromagnetic"}, "notes_on_the_results": {"notes": ["Every transition is moved up by 0.48 eV, which makes the least direct gap 1.30 eV, as in HSE06. That is also its band gap.", "The transition across r²SCAN+rVV10's least direct gap, at the zone-boundary point k = (0.5, 0, −0.5), is weak: its Kane energy 2|p|²/m is 0.13 eV, as a mean over polarisations. The first transition at that point whose mean Kane energy is 1 eV or more lies 2.06 eV higher.", "Some polarisation reaches 1 per μm at 1.32 eV, and at 1.51 eV all of them do, a spread of 0.19 eV. The first polarisation lies nearly perpendicular to the bc plane and the last along c, 89° apart.", "Up to 8 eV, the mean ε₂, smoothed by 0.1 eV, has peaks of 3.7 at 1.7 eV, 5.3 at 3.4 eV and 5.2 at 5.2 eV.", "Light of 589 nm lies above the direct gap, so the index there is the real part of a complex one, which we haven't tested and which can change fast with the wavelength. The mean index rises by 0.0030 from 656 to 486 nm, for an Abbe number of 456.7, which doesn't count, since the crystal absorbs at or near those wavelengths.", "Sunlight (AM1.5G) offers 35.9 mA/cm² above the band gap of 1.30 eV, of which a film 500 nm thick on a mirror, with no reflection at its front, absorbs 34.2. With only the radiative loss of a perfect absorber with that gap, a film's efficiency would be 31.5%."]}, "run_times": {"this_property": ["HSE06 single point with band energies (14 atoms, 24 k-points, bands at 5 k-points, spin-polarised): 23 s on 16 vCPUs (AMD EPYC).", "r²SCAN+rVV10 single point with independent-particle optics (14 atoms, 96 k-points, 152 bands, k·p interpolation between the k-points, spin-polarised): 2.0 min on 16 vCPUs (Intel Xeon).", "r²SCAN+rVV10 single point with independent-particle optics (14 atoms, 96 k-points, 1 k-point for the optics, 43 empty bands, spin-polarised): 31 s on 16 vCPUs (AMD EPYC).", "Together these used 46 vCPU-minutes."]}}